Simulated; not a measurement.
{"formula": "Si2ON2", "space_group": "Cmc2_1", "property": "the elastic constants, and the bulk, shear and Young's moduli", "method": {"name": "small strains, starting from the crystal as relaxed in vdW-DF-cx", "program": "VASP 6.6.1", "run_in": "vdW-DF-cx", "as_run": ["VASP strained the relaxed crystal, in vdW-DF-cx."], "in_general": "The cell is strained slightly along each independent direction, its atoms are relaxed, and the elastic constants are read from the stresses, in the ground state's own method and magnetic order. The moduli are Hill's means for a dense polycrystal at 0 K. They say how a perfect crystal gives at first, and nothing of when it yields or breaks. Our DFT code, VASP or ABINIT gives the forces and stresses, and our own scripts fit the constants to them. Outside our DFT code they also relax the atoms, and they correct VASP's stress for its cutoff."}, "notes": ["VASP strained the relaxed crystal, in vdW-DF-cx."], "values": {"bulk_modulus_in_GPa": 111, "shear_modulus_in_GPa": 92, "Young's_modulus_in_GPa": 215}, "structure": {"cell": {"a": 8.924, "b": 5.497, "c": 4.864}, "sites": [["Si", "8b", 0.1755, 0.1531, 0], ["O", "4a", 0, 0.2236, 0.0593], ["N", "8b", 0.2142, 0.1254, 0.6529]], "relaxed_in": "vdW-DF-cx", "starting_structure": "a measured one from the Crystallography Open Database"}, "notes_on_the_results": {"notes": ["Elastic constants in GPa (atoms relaxed under strains of about 1%, x along a and y in the plane of a and b): C₁₁ = 272, C₁₂ = 54.4, C₁₃ = 37.0, C₂₂ = 205, C₂₃ = 20.4, C₃₃ = 306, C₄₄ = 132, C₅₅ = 57.2, C₆₆ = 71.1.", "A polycrystal, by Hill's mean: bulk modulus 111 GPa, shear modulus 91.6 GPa, Young's modulus 215 GPa, Poisson's ratio 0.18."]}, "run_times": {"this_calculation": ["The learned potential PET-OMat, finite-difference Hessian to precondition DFT's relaxation, 7 runs (10 atoms): 8 to 12 s each on 4 vCPUs (AMD EPYC), summing to 67 s.", "VASP, vdW-DF-cx relaxation in a fixed cell for the elastic constants, 7 runs (10 atoms, 160 k-points): from 57 s (2 steps) to 3.2 min (3 steps) on 16 vCPUs (AMD EPYC), summing to 17 min.", "Together these used 4.6 vCPU-hours."]}}